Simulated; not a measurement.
{"formula": "Tl2PuI2Br4", "space_group": "C2/m", "property": "relaxed structure and formation energy", "method": {"name": "r²SCAN+U (U = 1 eV on Pu)", "program": "dft", "known_error": "On 18 oxides and halides of Np and Pu in our tests, each left out of the fit of its elements' energies, it missed measured formation enthalpies by 0.04 eV per atom on average, but, partly against estimated enthalpies, it put some halides 0.05 to 0.27 too low."}, "notes": ["A learned potential took the relaxation's first steps, and DFT finished it. No distortion of lower symmetry was looked for, except any that an order of spins or orbitals brings, so the crystal may be unstable against one.", "The values with spin–orbit coupling rest on a further run, with no atom moved and the spins started along c. All the others leave it out.", "The hull is built from a list of measured and predicted phases of these elements, in the same method. Most of those were relaxed by a learned potential and then loosely by DFT, which in a few left the potential's cell as it was.", "The energies of the metals with a U, and of O₂, F₂ and Cl₂, each have a shift that is fitted to measured formation enthalpies.", "The density takes Pu's mass number as 244.", "Our list of phases has no other structure of this formula, so none was compared.", "The moments on plutonium are the spins alone, without the orbital moment, which opposes the spin and is usually as large or larger. The real moments on plutonium, and their order, may be quite different, or they may vanish. With five 5f electrons plutonium's real moment is about 1 μB at most, and with six it is zero, so a larger spin here doesn't mean a larger real moment.", "Plutonium has no stable isotope, so this crystal is radioactive.", "Its gap is called direct or indirect in the zone of the magnetic cell, which is twice as large as the crystal's primitive cell and folds its bands.", "The formation energy isn't corrected for spin–orbit coupling.", "In our tests on NpO₂ and PuO₂, the gap in r²SCAN+U was 0.9 to 1.4 eV too narrow (against the measured gaps in McCleskey et al., J. Appl. Phys. 113, 013515, 2013).", "r²SCAN+U can choose the wrong magnetic order, or give one to a crystal that really has none."], "caution": "Some of these results are doubtful; see the notes after them.", "structure": {"cell": {"a": 13.775, "b": 7.618, "c": 7.955, "beta": 123.54}, "sites": [["Tl", "4i", 0.2388, 0, 0.6945], ["Pu", "2a", 0, 0, 0], ["I", "4i", 0.2548, 0, 0.1602], ["Br", "8j", 0.0512, 0.2487, 0.2917]], "relaxed_in": "r²SCAN+U (U = 1 eV on Pu)", "before_relaxation": {"source": "a calculated one from the Alexandria database", "space_group": "I4/mmm", "cell": {"a": 7.655, "c": 11.975}, "sites": [["Tl", "4d", 0, 0.5, 0.25], ["Pu", "2a", 0, 0, 0], ["I", "4e", 0, 0, 0.2531], ["Br", "8h", 0.2519, 0.2519, 0]]}}, "values": {"formation_energy_eV_per_atom": -1.226, "energy_above_hull_meV_per_atom": 67, "band_gap_eV": 0.96, "gap_is_direct": false, "least_direct_gap_eV": 1.01, "density_g_per_cm3": 5.85, "volume_Å3_per_atom": 38.65, "magnetic_order": "antiferromagnetic", "kind_of_order_is_decided_in_this_method": false, "net_moment_μB_per_formula_unit": 0.0, "band_gap_with_spin_orbit_eV": 0.9, "dimensions_of_bonding": 3, "is_polar": false, "nearest_neighbours_Å": {"Pu–Br": 2.77, "Pu–I": 3.0, "Tl–Br": 3.37}, "neighbours": {"Tl": "4 Br (2 at 3.37 and 2 at 3.42 Å) and 1 I at 3.59 Å [2 more I at 3.97 Å]", "Pu": "4 Br at 2.77 Å and 2 I at 3.00 Å [PuBr₄I₂ octahedron, angles 86 to 94°]", "I": "1 Pu at 3.00 Å and 1 Tl at 3.59 Å", "Br": "1 Pu at 2.77 Å and 2 Tl at 3.37 and 3.42 Å"}, "lowest_mixture_of_other_formulas": [{"formula": "Tl2PuBr5", "space_group": "Pnma", "share_of_atoms": 0.444, "formation_energy_eV_per_atom": -1.531, "structure_is_from": "Alexandria"}, {"formula": "PuBr3", "space_group": "C2/m", "share_of_atoms": 0.222, "formation_energy_eV_per_atom": -1.983, "structure_is_from": "the Materials Project"}, {"formula": "TlI3", "space_group": "Pnma", "share_of_atoms": 0.222, "formation_energy_eV_per_atom": -0.398, "structure_is_from": "the Materials Project"}, {"formula": "TlI", "space_group": "Cmcm", "share_of_atoms": 0.111, "formation_energy_eV_per_atom": -0.754, "structure_is_from": "the Materials Project"}], "energy_above_that_mixture_meV_per_atom": 67}, "notes_on_the_results": {"notes": ["The crystal's relaxation began in space group I4/mmm with 9 atoms in the primitive cell, and didn't keep that symmetry.", "Through its 1 I and 4 Br, Tl shares edges with 2 Tl and 1 Pu, and corners with 3 Pu. Through its 2 I and 4 Br, Pu shares edges with 2 Tl, and corners with 6 Tl.", "The formation energy is relative to hcp Tl, Pu's fitted energy, solid I₂ and solid Br₂.", "The magnetic order is undecided, since the lowest states are too close to rank with confidence. The spins lie 7.6 Å or more apart and hardly couple, so they would be paramagnetic at all but the lowest temperatures.", "The gap depends on the order: in r²SCAN+U and on the same k-points, another state, with a net moment of 4.0 μB per formula unit, has a gap that is 0.06 eV narrower.", "Occupations of the f shells' natural orbitals, out of 1 for each spin, with U = 1 eV on Pu: Pu, majority 0.99 × 4, 0.29, 0.23, 0.10 and minority 0.11, 0.10, 0.08, 0.03 × 3, 0.00. These 5f orbitals are found without spin–orbit coupling, which would mix them, so the real states are combinations of them.", "The electrons with a U may settle in several states, and this is the lowest that a search found in this cell. The orbitals with a U have less symmetry than the starting structure, and the atoms were free to follow. An order of f orbitals can distort a crystal far more here than it really does.", "Spin–orbit coupling changes the gap by at most a third, and on average narrows the direct gaps by under a third of the least one, so the bands are taken not to be inverted by it."]}, "run_times": {"relaxation_and_ground_state": ["The learned potential PET-OMat, first guess at the structure, which DFT may not use (9 atoms): 12 s on 4 vCPUs (Intel Xeon).", "r²SCAN+U single point, 9 runs (spin-polarised): from 11 s (9 atoms, 3×3×3 k-mesh) to 81 s (9 atoms, 48 k-points, light settings) on 4 vCPUs (AMD EPYC), summing to 6.2 min.", "r²SCAN+U single point, 6 runs (spin-polarised): from 45 s to 3.4 min (both of those: 18 atoms, 24 k-points, light settings) on 16 vCPUs (Intel Xeon), summing to 9.5 min.", "r²SCAN+U search for the lowest filling of the orbitals, 3 runs (spin-polarised, light settings): from 17 s to 1.8 min (both of those: 9 atoms, 2×2×2 k-mesh) on 4 vCPUs (AMD EPYC), summing to 3.2 min.", "r²SCAN+U relaxation (9 atoms, 3×3×3 k-mesh, spin-polarised, 28 steps): 6.3 min on 4 vCPUs (AMD EPYC).", "r²SCAN+U relaxation, 5 runs (spin-polarised): from 46 s (9 atoms, 48 k-points, 2 steps) to 3.8 min (9 atoms, 60 k-points, 14 steps) on 16 vCPUs (Intel Xeon), summing to 9.8 min.", "r²SCAN+U single point with band energies, 3 runs (18 atoms, spin-polarised): from 25 s (24 k-points, bands at 13 k-points) to 88 s (60 k-points, bands at 59 k-points) on 16 vCPUs, summing to 3.3 min.", "r²SCAN+U+SOC single point with band energies, 2 runs (18 atoms, 24 k-points): 6.3 min (bands at 13 k-points) and 24 min (with a search for the band edges over many further k-points) on 16 vCPUs.", "Together these used 15 vCPU-hours."]}}